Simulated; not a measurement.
{"formula": "Cu3NbTe4", "space_group": "P-43m", "property": "point defect", "of": {"defect": "Ti on Nb's site"}, "method": {"name": "r²SCAN+rVV10 supercell at one k-point, searched from several starting structures in PBEsol, corrected for its size, and set against HSE06's band edges", "program": "VASP 6.6.1, with our DFT code for the band edges and the permittivity, and pydefect 0.10.1 for the correction", "known_error": "Twenty-four acceptors' levels were 0.26 eV from measured ones on average, and mostly too deep; formation energies were 0.5 eV off for Schottky and Frenkel pairs, nearly all in halides, and a like calculation of neutral oxygen vacancies was 0.8 eV off."}, "notes": ["Charges from +1 to −1 were calculated, in a supercell of 48 atoms whose images lie 10.2 Å apart. There, at one mean-value k-point, away from Γ, VASP relaxed eight defect structures with PBEsol, and then, with r²SCAN+rVV10, the best at each charge that the defect held. A relaxation stops, often at its first step in the second functional, once it is predicted to gain under 4 meV more in the first or 8 meV in the second, and that gain is counted. One that runs out of steps may have up to 50 meV left. The size correction (after Kumagai and Oba) uses a static permittivity of 9.8.", "Where Ti has a partly filled d or f shell, its levels are less sure, since r²SCAN misplaces such a shell.", "Only the nearest neighbours are listed, so longer bonds may be left out.", "The remaining notes are on the crystal's structure and ground state.", "r²SCAN+rVV10 puts Cu's and Ag's filled d levels too high, so such a compound's gap is typically 0.6 to 1.1 eV too narrow, and can close."], "values": {"host_band_gap_eV": 1.52, "stable_charges": [0, -1], "transition_levels": [{"charges": "0/-1", "above_valence_band_eV": 0.09, "below_conduction_band_eV": 1.43, "kind": "shallow acceptor"}], "formation_energy_with_fermi_level_at_valence_band_top_eV": {"0": 0.44, "-1": 0.52}, "formation_energy_with_fermi_level_in_mid_gap_eV": -0.24, "growth_for_these_energies": {"favours_the_defect": "most", "chemical_potentials_from_elements_at_0_K_eV": {"Ti": -2.57, "Nb": -2.15}, "in_equilibrium_with": ["solid CuTe from the Materials Project", "solid Cu₂TiTe₃ from the Materials Project"]}}, "structure": {"cell": {"a": 5.906}, "sites": [["Cu", "3c", 0, 0.5, 0.5], ["Nb", "1b", 0.5, 0.5, 0.5], ["Te", "4e", 0.2408, 0.2408, 0.2408]], "relaxed_in": "r²SCAN+rVV10", "starting_structure": "a calculated one from the Materials Project"}, "ground_state": {"method": "r²SCAN+rVV10", "program": "our DFT code", "energy_above_hull_meV_per_atom": 0, "magnetic_order": "none"}, "notes_on_the_results": {"notes": ["Aligned by the mean electrostatic potential, HSE06's valence-band top lies 0.34 eV below r²SCAN+rVV10's, and its conduction-band bottom 0.11 eV above r²SCAN+rVV10's, whose gap is 1.07 eV with the supercell's settings. These values leave out spin–orbit coupling, which narrows the ground state's gap by 0.08 eV. Unless it is said below, a deep level stays put while those edges move, so its depth changes by that edge's shift.", "The level (0/−1) is shallow: no deeper state of its hole was found by a search that began in PBEsol, and a hydrogen-like model with a calculated band mass of 0.6 free-electron masses binds it by roughly 0.086 eV.", "At a charge of −1, it has 4 Te at 2.65 Å and 6 Cu at 2.93 to 2.96 Å, where Nb had 4 Te at 2.65 Å and 6 Cu at 2.95 Å.", "With the Fermi level less than 1.00 eV below the conduction-band bottom its energy is below zero, so it would form until it had pushed the Fermi level back."]}, "run_times": {"this_property": ["Our DFT code, r²SCAN single point, 2 runs (8 atoms): 13 s (256 k-points) and 15 s (54 k-points) on 4 vCPUs.", "Our DFT code, r²SCAN single point with band energies, 3 runs (8 atoms): from 7 s (54 k-points, bands at 19 k-points) to 11 s (5×5×5 k-mesh, bands at 4 k-points) on 4 vCPUs (Intel Xeon), summing to 26 s.", "Our DFT code, HSE06 single point with band energies (8 atoms, 5×5×5 k-mesh, bands at 5 k-points): 77 s on 16 vCPUs (AMD EPYC).", "Our DFT code, r²SCAN DFPT Γ-point phonons, permittivity and Born charges with their ground state (8 atoms, 5×5×5 k-mesh, further k-points of its own for the field's response): 90 s on 16 vCPUs (AMD EPYC).", "pydefect, finite-size charge corrections, 8 runs: 2 to 3 s each on 4 vCPUs, summing to 22 s.", "Its runs, timed or not, include those on the perfect crystal, and any on an element, but not those behind its hull of competing phases."]}}